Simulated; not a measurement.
{"formula": "BiZrSbO6", "space_group": "P-31c", "property": "spin–orbit splittings at the band edges", "method": {"name": "r²SCAN with spin–orbit coupling", "program": "dft", "known_error": "In our tests on 11 semiconductors with no atom heavier than tellurium, r²SCAN's split-off energies were typically 5% under the measured ones (in Carrier and Wei, arXiv:cond-mat/0403409), while its gaps are usually too narrow, and its spin splittings have had only one test against measurement (Sakano et al., arXiv:1205.3005)."}, "notes": ["The bands, and so the gap, were made self-consistent with spin–orbit coupling, with no atom moved.", "The crystal has an inversion, which with time reversal keeps every level twofold, so no band's spins are split.", "The remaining notes are on the crystal's structure and ground state.", "With spin–orbit coupling a gap in r²SCAN is usually too narrow, so it needn't be nearer the real one than the gap without."], "values": {"r²SCAN_gap_without_the_coupling_eV": 2.64, "r²SCAN_gap_with_the_coupling_eV": 2.37, "valence_top_at": "Γ", "conduction_bottom_at": "Γ", "valence_spin_splitting_meV": 0, "valence_spin_splitting_coefficient_α_eV_Å": 0, "conduction_spin_splitting_meV": 0, "conduction_spin_splitting_coefficient_α_eV_Å": 0}, "structure": {"cell": {"a": 5.432, "c": 9.808}, "sites": [["Bi", "2b", 0, 0, 0], ["Zr", "2c", "1/3", "2/3", 0.25], ["Sb", "2d", "2/3", "1/3", 0.25], ["O", "12i", 0.0157, 0.3717, 0.6389]], "relaxed_in": "r²SCAN", "starting_structure": "a calculated one from the Alexandria database"}, "ground_state": {"method": "r²SCAN", "program": "dft", "energy_above_hull_meV_per_atom": 89, "magnetic_order": "none"}, "notes_on_the_results": {"notes": ["Without the coupling, neither edge is a threefold level that lies clear of the other bands, so no split-off energy is given.", "The remaining notes are on the crystal's structure and ground state.", "Without spin–orbit coupling, a wide gap in r²SCAN of an oxide of Bi is typically within about 10% of the measured edge of absorption."]}, "run_times": {"this_property": ["r²SCAN+SOC single point with band energies (18 atoms, 48 k-points, with a search for the band edges over many further k-points): 15 s on 16 vCPUs (AMD EPYC)."]}}